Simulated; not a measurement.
{"formula": "SrLaCuSe2S", "space_group": "Cmcm", "property": "electronic permittivity and Born charges", "method": {"name": "HSE06 perturbation theory, with the ions held, on the structure from r²SCAN+rVV10", "program": "dft", "known_error": "In our tests of HSE06 on 19 crystals without moments, the electronic permittivity was typically 2% from the measured one, and at worst 35% too low."}, "notes": ["The indices and the reflectance, at normal incidence, hold well below the gap and above the vibrations, and the polarisability is by Clausius and Mossotti's relation. A single permittivity is a mean over directions, and the single index and the reflectance follow from the mean electronic permittivity. The principal indices are listed lowest first, and the birefringence is their spread.", "Tensors have x along a and y in the plane of a and b, and a Born tensor is that of the atom at its site's listed position, with a row for each direction of the field.", "The structure's stability wasn't tested in HSE06.", "The remaining notes are on the crystal's structure and ground state.", "r²SCAN+rVV10 puts Cu's and Ag's filled d levels too high, so such a compound's gap is typically 0.6 to 1.1 eV too narrow, and can close."], "caution": "Some of these results are doubtful; see the notes after them.", "values": {"electronic_permittivity": 6.22, "refractive_index": 2.49, "principal_refractive_indices": [2.412, 2.529, 2.539], "birefringence": 0.127, "reflectance_below_the_gap": 0.183, "electronic_polarisability_Å3_per_formula_unit": 22.6, "electronic_permittivity_tensor": [[6.45, 0, 0], [0, 5.82, 0], [0, 0, 6.4]], "born_charges_e": [{"site": "Sr", "mean": 2.77, "tensor": [[2.63, 0, 0], [0, 3.16, 0], [0, 0, 2.53]]}, {"site": "La", "mean": 3.89, "tensor": [[4.35, 0, 0], [0, 2.76, 0.53], [0, 0.58, 4.58]]}, {"site": "Cu", "mean": 0.49, "tensor": [[0.64, 0, 0], [0, 0.51, 0], [0, 0, 0.34]]}, {"site": "Se", "mean": -2.33, "tensor": [[-2.67, 0, 0], [0, -2.19, 0.29], [0, 0.52, -2.14]]}, {"site": "S", "mean": -2.5, "tensor": [[-2.27, 0, 0], [0, -2.04, 0], [0, 0, -3.17]]}]}, "structure": {"cell": {"a": 4.136, "b": 13.277, "c": 10.838}, "sites": [["Sr", "4c", 0, 0.2622, 0.25], ["La", "4a", 0, 0, 0], ["Cu", "4c", 0, 0.5279, 0.25], ["Se", "8f", 0, 0.3523, 0.5773], ["S", "4c", 0, 0.9292, 0.25]], "relaxed_in": "r²SCAN+rVV10", "starting_structure": "a calculated one from the Open Quantum Materials Database"}, "ground_state": {"method": "r²SCAN+rVV10", "program": "dft", "energy_above_hull_meV_per_atom": 30, "magnetic_order": "none"}, "notes_on_the_results": {"notes": ["Those differ slightly, which adds to the error of any difference between the runs, and can by itself fail a check.", "The field's k-mesh was a little too coarse. So HSE06's response is corrected by two thirds of the change that r²SCAN shows from that mesh to a converged one, since HSE06's electronic permittivity changed by about that share in our tests. Uncorrected, the mean electronic permittivity is 6.10.", "Where the gap without exact exchange is narrow or closed, as it is here, HSE06's electronic permittivity can be far off."]}, "run_times": {"this_property": ["HSE06 single point (12 atoms, 20 k-points): 18 s on 16 vCPUs (AMD EPYC).", "HSE06 DFPT permittivity and Born charges with their ground state (12 atoms, 20 k-points): 19 min on 16 vCPUs (AMD EPYC).", "r²SCAN DFPT permittivity and Born charges with their ground state (12 atoms, 20 k-points): 3.9 min on 4 vCPUs (AMD EPYC).", "r²SCAN DFPT permittivity and Born charges with their ground state (12 atoms, 81 k-points, further k-points of its own for the field's response): 54 s on 16 vCPUs (AMD EPYC).", "Together these used 5.6 vCPU-hours."]}}